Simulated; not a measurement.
{"formula": "Tl3MoCl7", "space_group": "Cm", "property": "Bader charges", "method": {"name": "r²SCAN+U+rVV10 (U = 2.7 eV on Mo), with Bader's analysis of the density", "program": "our DFT code", "known_error": "In our tests on over 100 crystals, our DFT code's and VASP's mean charges of an element differed by 0.01 e in the median, and by about 0.3 e at most, in perchlorates, where our DFT code's match a calculation with all the electrons."}, "notes": ["Sites are numbered by element in the order of the structure's list, and are given only where an element's atoms differ by 0.05 e or more.", "A Bader charge is not an oxidation state: in a salt it's usually smaller, and in an alloy it also counts how the atoms share the space.", "Our own script averages the atoms' charges, and gives any maximum of the density on a bond between two like atoms of a non-metal or metalloid to those atoms.", "The values leave out spin–orbit coupling.", "The remaining notes are on the crystal's structure and ground state.", "r²SCAN+U+rVV10 can choose the wrong magnetic order, or give one to a crystal that really has none."], "caution": "The crystal's structure or ground state is in some doubt; see the notes after the results.", "structure": {"cell": {"a": 10.818, "b": 9.017, "c": 8.213, "beta": 124.11}, "sites": [["Tl", "2a", 0, 0, 0], ["Tl", "4b", 0.0084, 0.2956, 0.5444], ["Mo", "2a", 0.5014, 0, 0.0356], ["Cl", "2a", 0.3285, 0, 0.1356], ["Cl", "2a", 0.6796, 0, 0.942], ["Cl", "2a", 0.9721, 0, 0.6279], ["Cl", "4b", 0.1388, 0.3069, 0.2635], ["Cl", "4b", 0.3549, 0.184, 0.7873]], "relaxed_in": "r²SCAN+U+rVV10 (U = 2.7 eV on Mo)", "starting_structure": "a calculated one from the Alexandria database"}, "values": {"mean_charges_e": {"Tl": 0.77, "Mo": 1.99, "Cl": -0.61}, "charges_of_unlike_sites_e": {"Cl1": -0.63, "Cl2": -0.64, "Cl3": -0.66, "Cl4": -0.58, "Cl5": -0.6}, "mean_basin_volumes_Å3": {"Tl": 31.6, "Mo": 12.5, "Cl": 30.5}}, "ground_state": {"method": "r²SCAN+U+rVV10", "program": "our DFT code", "energy_above_hull_meV_per_atom": 81, "magnetic_order": "antiferromagnetic"}, "notes_on_the_results": {"notes": ["The basins leave out 3% of the cell, where the density is under 0.001 electrons per bohr³.", "The remaining notes are on the crystal's structure and ground state.", "The crystal's relaxation moved far from the starting structure.", "The gap in r²SCAN+U+rVV10 may be too narrow, but a U on Mo or W can also open a gap in a crystal that is really a metal."]}, "run_times": {"this_property": ["Our DFT code, r²SCAN+U+rVV10 single point with Bader charges (22 atoms, 64 k-points, spin-polarised): 79 s on 16 vCPUs (Intel Xeon)."]}}